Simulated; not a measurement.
{"formula": "Ni4Pt5Zn", "space_group": "P4/mmm", "property": "Bader charges", "method": {"name": "r²SCAN, with Bader's analysis of the density", "program": "our DFT code", "known_error": "In our tests on over 100 crystals, our DFT code's and VASP's mean charges of an element differed by 0.01 e in the median, and by about 0.3 e at most, in perchlorates, where our DFT code's match a calculation with all the electrons."}, "notes": ["Sites are numbered by element in the order of the structure's list, and are given only where an element's atoms differ by 0.05 e or more.", "A Bader charge is not an oxidation state: in a salt it's usually smaller, and in an alloy it also counts how the atoms share the space.", "Our own script averages the atoms' charges, and gives any maximum of the density on a bond between two like atoms of a non-metal or metalloid to those atoms.", "Electrons between the atoms, as in an electride, count as an atom's unless the density has a maximum there.", "The values leave out spin–orbit coupling.", "The remaining notes are on the crystal's structure and ground state.", "r²SCAN can give a metal moments that are too large, or that the real one lacks, and can choose the wrong order."], "caution": "The crystal's structure or ground state is in some doubt; see the notes after the results.", "values": {"mean_charges_e": {"Ni": 0.44, "Pt": -0.48, "Zn": 0.64}, "charges_of_unlike_sites_e": {"Pt1": -0.44, "Pt2": -0.44, "Pt3": -0.55}, "mean_basin_volumes_Å3": {"Ni": 9.9, "Pt": 16.8, "Zn": 10.1}}, "structure": {"cell": {"a": 2.737, "c": 17.804}, "sites": [["Ni", "2g", 0, 0, 0.099], ["Ni", "2g", 0, 0, 0.2971], ["Pt", "1c", 0.5, 0.5, 0], ["Pt", "2h", 0.5, 0.5, 0.1983], ["Pt", "2h", 0.5, 0.5, 0.3962], ["Zn", "1b", 0, 0, 0.5]], "relaxed_in": "r²SCAN", "starting_structure": "a calculated one from the Alexandria database"}, "ground_state": {"method": "r²SCAN", "program": "our DFT code", "energy_above_hull_meV_per_atom": 13, "magnetic_order": "ferromagnetic", "kind_of_order_is_decided_in_this_method": false}, "notes_on_the_results": {"notes": ["The remaining notes are on the crystal's structure and ground state.", "The magnetic order is undecided, since the lowest states are too close to rank with confidence."]}, "run_times": {"this_property": ["Our DFT code, r²SCAN single point with Bader charges (10 atoms, 676 k-points, spin-polarised): 2.8 min on 4 vCPUs (AMD EPYC)."]}}